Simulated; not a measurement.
{"formula": "CaRh2Ge2", "space_group": "I4/mmm", "property": "phonon-limited electrical resistivity", "method": {"name": "Harmonic phonons and their coupling to the electrons by linear response in r²SCAN, without spin–orbit coupling, and then the Boltzmann equation, whose result our own script scales to the converged plasma energy", "program": "dft", "known_error": "In our tests it gave 0.35 to 1.6 times the measured resistivities of 37 compounds, and typically 0.85 times."}, "notes": ["The mesh of phonons stands for a supercell 12 Å wide. The electrons' smearing of 0.4 eV, with which the phonons were calculated, can hide a weak charge-density wave. For the sums over the Fermi surface, the phonons and their coupling were interpolated onto a much denser mesh.", "The resistivity that is given without an axis is the inverse of the conductivity's mean over directions, the mean free path is a mean too, and the plasma energy a root mean square.", "In our tests on 20 superconductors, λ in r²SCAN was typically 1.5 times the value inferred from experiment."], "caution": "Some of these results are doubtful; see the notes after them.", "values": {"resistivity_300K_microohm_cm": 13, "resistivity_by_axis_300K_microohm_cm": {"a": 17, "c": 8.9}, "resistivity_rise_300K_percent_per_K": 0.36, "resistivity_77K_microohm_cm": 2.0, "resistivity_of_8nm_wire_along_best_of_three_axes_300K_microohm_cm": 23, "current_weighted_mean_free_path_300K_nm": 15, "drude_lifetime_300K_fs": 20, "electronic_thermal_conductivity_by_wiedemann_franz_300K_W_per_m_K": 56, "plasma_energy_eV": 4.3, "plasma_energy_by_axis_eV": {"a": 3.8, "c": 5.2}, "root_mean_square_fermi_speed_1e6_m_per_s": 0.7, "states_of_both_spins_at_fermi_level_per_eV_per_atom": 0.27, "electron_phonon_coupling_lambda": 0.21, "transport_electron_phonon_coupling": 0.22, "phonon_energy_below_which_half_of_the_transport_coupling_lies_meV": 17, "phonon_energy_below_which_half_of_the_resistivity_at_77K_lies_meV": 14}, "structure": {"cell": {"a": 4.143, "c": 10.41}, "sites": [["Ca", "2a", 0, 0, 0], ["Rh", "4d", 0, 0.5, 0.25], ["Ge", "4e", 0, 0, 0.3733]], "relaxed_in": "r²SCAN", "starting_structure": "a calculated one from the Materials Project"}, "ground_state": {"method": "r²SCAN", "program": "dft", "energy_above_hull_meV_per_atom": 0, "magnetic_order": "none"}, "notes_on_the_results": {"notes": ["In μΩ cm, the resistivity is 1207 times the transport coupling, λ_tr, over the square of the plasma energy in eV, times 0.95 for how fully 300 K excites the phonons, and times 0.99 for the rest: the current favours the states that scatter least, and the bands change within kT of the Fermi level. The rise with temperature and the value at 77 K are by Ziman's formula, which at 77 K lay 10 to 80% above the full Boltzmann equation in our tests.", "The wire is a square one along c, the best of three directions at right angles, whose walls scatter every electron diffusely. Wires in other directions may differ: in our two tests on cubic metals, they gave up to 7% more in NiAl, and about twice as much in ReO₃.", "The mean free path isn't scaled to the converged plasma energy, and its convergence with the mesh for the Fermi surface wasn't checked. With an eighth of the points on the mesh for the Fermi surface, the resistivity comes out within 1%, and the wire's differs by under 1%. The full mesh's density of states is within 3% of the converged one. The phonons' own mesh wasn't refined. At q = (0.5, 0, 0.5) in the reciprocal axes of the cell that is given, where a distortion would double the primitive cell, the phonons are merely interpolated, so an instability there could be missed."]}, "run_times": {"this_property": ["r²SCAN single point, 2 runs (5 atoms): 4 s (128 k-points) and 11 s (972 k-points) on 4 vCPUs (AMD EPYC).", "r²SCAN relaxation (5 atoms, 512 k-points, 5 steps): 10 s on 4 vCPUs (AMD EPYC).", "r²SCAN DFPT electron–phonon coupling with its ground state, Boltzmann resistivity and Eliashberg equations (5 atoms, 432 k-points, 16-point q-mesh, 8,192-point fine k- and q-mesh): 43 min on 16 vCPUs (AMD EPYC).", "Together these used 12 vCPU-hours."]}}